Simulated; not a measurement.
{"formula": "Pd5AgAs", "space_group": "P4/mmm", "property": "relaxed structure and formation energy", "method": {"name": "r²SCAN", "program": "dft", "known_error": "On alloys and other crystals with few anions or none in our tests, it missed measured formation enthalpies by 0.05 eV per atom and volumes by 1.5% on average. Its competing phases and elements may have used any of our builds. Put on one zero, their energies agreed within 0.13 meV per atom in nine of ten, but about one magnetic run in fifty ended in another state."}, "notes": ["A learned potential took the relaxation's first steps, and DFT finished it. No distortion of lower symmetry was looked for, except any that an order of spins or orbitals brings, so the crystal may be unstable against one.", "The hull is built from a list of measured and predicted phases of these elements, in the same method. Most of those were relaxed by a learned potential and then loosely by DFT, which in a few left the potential's cell as it was.", "In our tests the cohesive energies of 22 transition metals missed by 0.4 eV per atom on average, and a compound carries its elements' errors in proportion.", "The states at the Fermi level are averaged over about 0.1 eV.", "A label such as Pd1 counts that element's sites, in the structure's order.", "The formation energy is relative to fcc Pd (ferromagnetic in r²SCAN, unlike the real metal; the moments lower that metal by about 10 meV per Pd atom), fcc Ag and black As (not its usual form)."], "structure": {"cell": {"a": 4.003, "c": 6.986}, "sites": [["Pd", "1a", 0, 0, 0], ["Pd", "4i", 0, 0.5, 0.2903], ["Ag", "1c", 0.5, 0.5, 0], ["As", "1d", 0.5, 0.5, 0.5]], "relaxed_in": "r²SCAN", "before_relaxation": {"source": "a calculated one from the Alexandria database", "space_group": "P4/mmm", "cell": {"a": 4.047, "c": 7.048}, "sites": [["Pd", "1a", 0, 0, 0], ["Pd", "4i", 0, 0.5, 0.2907], ["Ag", "1c", 0.5, 0.5, 0], ["As", "1d", 0.5, 0.5, 0.5]]}}, "values": {"formation_energy_eV_per_atom": -0.223, "energy_above_hull_meV_per_atom": 24, "cohesive_energy_eV_per_atom": 3.97, "band_gap_eV": 0.0, "states_at_fermi_level_per_eV_per_atom": 0.36, "unenhanced_sommerfeld_coefficient_mJ_per_K2_per_mol_of_atoms": 0.84, "density_g_per_cm3": 10.6, "volume_Å3_per_atom": 15.99, "magnetic_order": "none", "dimensions_of_bonding": 3, "is_polar": false, "nearest_neighbours_Å": {"Pd–As": 2.48, "Pd–Ag": 2.83}, "neighbours": {"Pd1": "4 Ag at 2.83 Å and 8 Pd at 2.85 Å [cuboctahedron]", "Pd2": "2 As at 2.48 Å (108° apart), 7 Pd (4 at 2.83, 2 at 2.85 and 1 at 2.93 Å) and 2 Ag at 2.85 Å", "Ag": "12 Pd (4 at 2.83 and 8 at 2.85 Å) [cuboctahedron]", "As": "8 Pd at 2.48 Å [AsPd₈ cube]"}, "lowest_mixture_of_other_formulas": [{"formula": "Pd5As", "space_group": "C2/m", "share_of_atoms": 0.714, "formation_energy_eV_per_atom": -0.273, "structure_is_from": "the Materials Project"}, {"formula": "PdAg3", "space_group": "P4/mmm", "share_of_atoms": 0.191, "formation_energy_eV_per_atom": -0.075, "structure_is_by_analogy": true}, {"formula": "Pd3As", "space_group": "I-4", "share_of_atoms": 0.095, "formation_energy_eV_per_atom": -0.368, "structure_is_from": "the Materials Project"}], "energy_above_that_mixture_meV_per_atom": 21}, "notes_on_the_results": {"notes": ["The crystal lies 24 meV per atom above another structure of this formula, one built by analogy in space group P4/mmm too but with its atoms arranged differently. That structure has a formation energy of −0.247 eV per atom and 16.0 Å³ per atom, and is listed with 7 atoms in its primitive cell. On its own mesh of k-points, that structure's gap is zero in r²SCAN.", "No lower state came from starting with parallel or opposed spins."]}, "run_times": {"relaxation_and_ground_state": ["The learned potential PET-MAD, first guess at the structure, which DFT may not use (7 atoms): 12 s on 4 vCPUs (AMD EPYC).", "r²SCAN single point, 12 runs: from 6 s (7 atoms, 294 k-points, light settings) to 24 s (14 atoms, 196 k-points, spin-polarised, light settings) on 4 vCPUs (AMD EPYC), summing to 2.3 min.", "r²SCAN single point (14 atoms, 192 k-points, spin-polarised, light settings): 8 s on 16 vCPUs (AMD EPYC).", "r²SCAN relaxation (7 atoms, 384 k-points, 4 steps): 12 s on 4 vCPUs (AMD EPYC).", "r²SCAN relaxation (7 atoms, 810 k-points, 4 steps): 12 s on 16 vCPUs (AMD EPYC).", "r²SCAN single point with band energies (7 atoms, 384 k-points, bands at 193 k-points): 17 s on 4 vCPUs (AMD EPYC).", "Together these used 17 vCPU-minutes."]}}